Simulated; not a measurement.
{"formula": "Sc3PtAl3Ge2", "space_group": "P-62m", "property": "electric field gradients and quadrupole couplings", "method": {"name": "r²SCAN", "program": "dft", "known_error": "These runs use's own PAW data, which differ from the ground state's."}, "notes": ["The gradients are for atoms at rest. Vzz is the tensor's principal value of largest size. A coupling is the size of eQVzz/h, for the isotope's tabulated quadrupole moment Q (Stone, IAEA, INDC(NDS)-0833, 2021).", "Spin–orbit coupling is left out, which can move the gradients at and beside Pt. In our tests it moved some heavy elements' by next to nothing, and Bi's in Bi₂Se₃ by over half.", "We haven't compared a gradient at Pt with measurement, so the known error doesn't cover it."], "caution": "Some of these results are doubtful; see the notes after them.", "structure": {"cell": {"a": 6.688, "c": 4.063}, "sites": [["Sc", "3f", 0.4163, 0, 0], ["Pt", "1a", 0, 0, 0], ["Al", "3g", 0.7612, 0, 0.5], ["Ge", "2d", "1/3", "2/3", 0.5]], "relaxed_in": "r²SCAN", "starting_structure": "a calculated one from the Open Quantum Materials Database"}, "values": {"sites": {"Sc": {"Vzz_1e21_V_per_m2": 0.59, "asymmetry": 0.89, "isotope": "45Sc", "quadrupole_coupling_size_MHz": 3.16, "highest_NQR_line_MHz": 0.62}, "Pt": {"Vzz_1e21_V_per_m2": -3.24, "asymmetry": 0.0, "Vzz_axis": "along c"}, "Al": {"Vzz_1e21_V_per_m2": -1.8, "asymmetry": 0.5, "isotope": "27Al", "quadrupole_coupling_size_MHz": 6.36, "highest_NQR_line_MHz": 1.83}, "Ge": {"Vzz_1e21_V_per_m2": -6.83, "asymmetry": 0.0, "isotope": "73Ge", "quadrupole_coupling_size_MHz": 32.4, "highest_NQR_line_MHz": 5.4}}}, "ground_state": {"method": "r²SCAN", "program": "dft", "energy_above_hull_meV_per_atom": 0, "magnetic_order": "none"}, "notes_on_the_results": {"notes": ["By Löwdin's projections in the DFT code, Pt's d orbitals hold 8.98 electrons, and dxy + dx²−y² − (dxz + dyz)/2 − dz² is +0.07, with z along the axis of Vzz. These counts move charge from anions to cations, so they compare only between sites with like neighbours, and to about 0.03 electron. A positive imbalance makes Vzz more positive, but uneven p orbitals, which aren't counted, often outweigh it.", "The gradient at Pt is what is left of large parts that cancel.", "At Sc, Al and Ge, a coarser mesh of k-points may change the gradient by up to a quarter, or by 0.04 × 10²¹ V/m² where it is small.", "Where the asymmetry is near 1, Vzz's sign and axis say little."]}, "run_times": {"this_property": ["r²SCAN single point with electric field gradients (9 atoms, 2,880 k-points): 63 s on 4 vCPUs (Intel Xeon).", "r²SCAN single point with electric field gradients on a coarser k-mesh as a check (9 atoms, 1,600 k-points): 86 s on 4 vCPUs (Intel Xeon).", "r²SCAN single point (9 atoms, 768 k-points): 20 s on 4 vCPUs (AMD EPYC).", "Together these used 11 vCPU-minutes."]}}